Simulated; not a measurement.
{"formula": "NH4Cu(HSeO3)2Cl", "space_group": "Pnma", "property": "Bader charges", "method": {"name": "r²SCAN+U (U = 3 eV on Cu), with Bader's analysis of the density", "program": "our DFT code", "known_error": "In our tests on over 100 crystals, our DFT code's and VASP's mean charges of an element differed by 0.01 e in the median, and by about 0.3 e at most, in perchlorates, where our DFT code's match a calculation with all the electrons."}, "notes": ["Sites are numbered by element in the order of the structure's list, and are given only where an element's atoms differ by 0.05 e or more.", "A Bader charge is not an oxidation state: in a salt it's usually smaller, and in an alloy it also counts how the atoms share the space.", "Our own script averages the atoms' charges, and gives any maximum of the density on a bond between two like atoms of a non-metal or metalloid to those atoms.", "The remaining notes are on the crystal's structure and ground state.", "In our tests on ten oxides and oxychlorides of divalent Cu, the gap in r²SCAN with a U missed measured ones by 0.4 eV on average, and was from 1.0 too narrow to 0.4 too wide.", "r²SCAN+U can choose the wrong magnetic order, or give one to a crystal that really has none."], "values": {"mean_charges_e": {"N": -1.17, "H": 0.55, "Cu": 1.26, "Se": 2.1, "Cl": -0.77, "O": -1.14}, "charges_of_unlike_sites_e": {"H1": 0.49, "H2": 0.5, "H3": 0.65, "H4": 0.51}, "mean_basin_volumes_Å3": {"N": 15.7, "H": 2.3, "Cu": 10.5, "Se": 16.0, "Cl": 33.6, "O": 15.1}}, "structure": {"cell": {"a": 8.967, "b": 12.081, "c": 7.277}, "sites": [["N", "4c", 0.1747, 0.25, 0.3501], ["H", "4c", 0.0795, 0.25, 0.428], ["H", "4c", 0.1424, 0.25, 0.2133], ["H", "8d", 0.0548, 0.5752, 0.6079], ["H", "8d", 0.2357, 0.1799, 0.3775], ["Cu", "4a", 0, 0, 0], ["Se", "8d", 0.192, 0.5763, 0.3407], ["Cl", "4c", 0.0235, 0.25, 0.952], ["O", "8d", 0.045, 0.5005, 0.2619], ["O", "8d", 0.1089, 0.634, 0.536], ["O", "8d", 0.209, 0.5276, 0.9399]], "relaxed_in": "r²SCAN+U (U = 3 eV on Cu)", "starting_structure": "a calculated one from the Materials Project"}, "ground_state": {"method": "r²SCAN+U", "program": "our DFT code", "energy_above_hull_meV_per_atom": 45, "magnetic_order": "antiferromagnetic"}, "run_times": {"this_property": ["Our DFT code, r²SCAN+U single point with Bader charges (68 atoms, 48 k-points, spin-polarised): 3.5 min on 16 vCPUs (Intel Xeon)."]}}